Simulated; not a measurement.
{"formula": "NaAgHgCl4", "space_group": "Imma", "property": "relaxed structure and formation energy", "method": {"name": "r²SCAN+rVV10", "program": "dft"}, "notes": ["A learned potential took the relaxation's first steps, and DFT finished it. No distortion of lower symmetry was looked for, except any that an order of spins or orbitals brings, so the crystal may be unstable against one.", "The values with spin–orbit coupling rest on a further run, with no atom moved. All the others leave it out.", "The hull is built from a list of measured and predicted phases of these elements, in the same method. Most of those were relaxed by a learned potential and then loosely by DFT, which in a few left the potential's cell as it was.", "In our tests the cohesive energies of 22 transition metals missed by 0.4 eV per atom on average, and a compound carries its elements' errors in proportion.", "A label such as Cl1 counts that element's sites, in the structure's order.", "The formation energy is relative to bcc Na, fcc Ag, solid Hg and Cl₂ molecules.", "Our list of phases has no other structure of this formula, so none was compared.", "r²SCAN+rVV10 puts Cu's and Ag's filled d levels too high, so such a compound's gap is typically 1 to 2 eV too narrow, and can close."], "caution": "Some of these results are doubtful; see the notes after them.", "values": {"formation_energy_eV_per_atom": -1.144, "energy_above_hull_meV_per_atom": 24, "cohesive_energy_eV_per_atom": 2.61, "band_gap_eV": 1.33, "gap_is_direct": false, "least_direct_gap_eV": 1.34, "density_g_per_cm3": 4.84, "volume_Å3_per_atom": 23.21, "magnetic_order": "none", "formation_energy_with_spin_orbit_eV_per_atom": -1.139, "band_gap_with_spin_orbit_eV": 1.3, "least_direct_gap_with_spin_orbit_eV": 1.31, "dimensions_of_bonding": 3, "is_polar": false, "nearest_neighbours_Å": {"Hg–Cl": 2.47, "Ag–Cl": 2.63, "Na–Cl": 2.73}, "neighbours": {"Na": "6 Cl (2 at 2.73 and 4 at 2.77 Å) [NaCl₆ octahedron, angles 79 to 101°]", "Ag": "6 Cl (2 at 2.63 and 4 at 2.79 Å) [AgCl₆ octahedron, angles 79 to 101°]", "Hg": "4 Cl (2 at 2.47 and 2 at 2.68 Å) [HgCl₄, with angles of 94, 132 and 158°]", "Cl1": "1 Hg at 2.47 Å, 1 Na at 2.73 Å and 2 Ag at 2.79 Å", "Cl2": "1 Ag at 2.63 Å, 1 Hg at 2.68 Å and 2 Na at 2.77 Å"}, "shortest_distances_of_other_pairs_Å": {"Na–Ag": 3.76, "Na–Hg": 3.81}, "lowest_mixture_of_other_formulas": [{"formula": "HgCl2", "space_group": "Pnma", "share_of_atoms": 0.429, "formation_energy_eV_per_atom": -0.845, "structure_is_from": "the Materials Project"}, {"formula": "AgCl", "space_group": "Fm-3m", "share_of_atoms": 0.286, "formation_energy_eV_per_atom": -0.673, "structure_is_from": "the Materials Project"}, {"formula": "NaCl", "space_group": "Fm-3m", "share_of_atoms": 0.286, "formation_energy_eV_per_atom": -2.147, "structure_is_from": "the Materials Project"}], "energy_above_that_mixture_meV_per_atom": 24}, "structure": {"cell": {"a": 8.427, "b": 8.418, "c": 9.16}, "sites": [["Na", "4a", 0, 0, 0], ["Ag", "4c", 0.25, 0.25, 0.25], ["Hg", "4e", 0, 0.25, 0.6532], ["Cl", "8h", 0, 0.0381, 0.2961], ["Cl", "8i", 0.2094, 0.25, -0.035]], "relaxed_in": "r²SCAN+rVV10", "before_relaxation": {"source": "a calculated one from the Alexandria database", "space_group": "Imma", "cell": {"a": 8.059, "b": 8.198, "c": 11.24}, "sites": [["Na", "4a", 0, 0, 0], ["Ag", "4c", 0.25, 0.25, 0.25], ["Hg", "4e", 0, 0.25, 0.6252], ["Cl", "8h", 0, 0.0113, 0.2507], ["Cl", "8i", 0.2401, 0.25, 0.0084]]}}, "notes_on_the_results": {"notes": ["The crystal's relaxation moved far from the starting structure.", "Through its 6 Cl, Na shares edges with 2 Na and 4 Ag, and corners with 6 Hg. Through its 6 Cl, Ag shares edges with 4 Na and 2 Ag, and corners with 6 Hg. Through its 4 Cl, Hg shares corners with 6 Na and 6 Ag.", "No moments survive from a start with parallel spins.", "The band gap is indirect, from a point near k = (0, 0, 0.24) to Γ. At their nearest, the two edges' k-points lie 0.16 Å⁻¹ apart. The least direct gap lies at Γ. Here k is in the reciprocal axes of the conventional cell."], "on_the_method": {"known_error": "On compounds with a large volume per atom in our tests, it missed measured formation enthalpies by 0.06 eV per atom and volumes by 1.7% on average. Its competing phases and elements may have used any of our builds. Put on one zero, their energies agreed within 0.13 meV per atom in nine of ten, but about one magnetic run in fifty ended in another state."}}, "run_times": {"relaxation_and_ground_state": ["The learned potential PET-MAD, first guess at the structure, which DFT may not use (14 atoms): 11 s on 4 vCPUs (Intel Xeon).", "r²SCAN+rVV10 single point, 3 runs (14 atoms): from 11 s (3×3×3 k-mesh) to 20 s (5×5×5 k-mesh) on 4 vCPUs (Intel Xeon), summing to 46 s.", "r²SCAN+rVV10 relaxation (14 atoms, 3×3×3 k-mesh, 14 steps): 13 s on 16 vCPUs (Intel Xeon).", "r²SCAN+rVV10 relaxation (14 atoms, 3×3×3 k-mesh, 2 steps): 13 s on 4 vCPUs (Intel Xeon).", "r²SCAN+rVV10 single point with band energies (14 atoms, 3×3×3 k-mesh, bands at 55 k-points): 12 s on 16 vCPUs (Intel Xeon).", "r²SCAN+rVV10 single point with band energies, 2 runs (14 atoms, 3×3×3 k-mesh): 15 s (bands at 15 k-points) and 19 s (bands at 24 k-points) on 4 vCPUs (Intel Xeon).", "r²SCAN+rVV10+SOC single point with band energies (14 atoms, 3×3×3 k-mesh, bands at 11 k-points): 10 s on 16 vCPUs (Intel Xeon).", "Together these used 16 vCPU-minutes."]}}